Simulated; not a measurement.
{"film": "amorphous In–Ga–Zn oxide (In:Ga:Zn = 2:1:1)", "defect": "one H in an oxygen vacancy", "method": "Plane-wave PAW DFT in VASP 6.6.1, with the potentials In_d, Ga_d_GW, Zn, O and H, at 450 eV, in a periodic amorphous cell of about 72 metal atoms, made self-consistent at the one k-point (¼, ¼, ¼). Each run begins with a rough one in PBEsol, which in a charged cell gives a BRMIX warning, as it starts from neutral atoms. Every run is a single point at a structure that r²SCAN relaxed in our DFT code, in a cell that a learned potential had quenched. A defect's structure is a minimum from a search about one site. It needn't be the lowest there, nor its charge the stable one. The cell has one defect for about 100 O, and a uniform background cancels any charge. Its O are matched to the perfect film's by the least movement, which also names any vacant site, and a distance from the defect is from the nearest of that site and its H. r²SCAN and LAK are meta-GGAs, and HSE06 is a screened hybrid. A hyperfine coupling, as ESR or ENDOR sees it, is between the cell's one unpaired electron and a nucleus, with the atoms at rest, scalar relativity and no spin–orbit coupling. It has an isotropic (Fermi contact) part and a dipolar one, and its principal values include both. The core's polarisation is included for O, and left out for the metals. The nuclear g-factors are 5.586 for ¹H, −0.758 for ¹⁷O, 1.231 for ¹¹⁵In, 1.344 for ⁶⁹Ga and 0.350 for ⁶⁷Zn, from PySCF's table. An atom's spin is that within its own sphere, so the atoms' spins add up to less than one, and H's small sphere holds only about 37% of a neutral H atom's. The spread is the share of the atoms over which the spin lies, by the participation ratio of their spins' sizes. The pattern's standard deviation is that in field of all the ESR lines together, resolved splittings included, from the couplings of all the cell's In, Ga and H, taken as those isotopes, over all directions, at a g of 2 and in a much greater field. It isn't one line's width, and where one nucleus gives most of it, ESR may see separate lines. In, Ga and Zn count as bonded to O within 2.65, 2.35 and 2.5 Å, and to H within 2.45, 2.2 and 2.25, and H to O within 1.3.", "film's_making": "The film is modelled by 8 cubic, periodic and stoichiometric cells of 171 atoms, with no surface and no hydrogen of their own. A learned potential cooled each from a melt, at 10 K/ps from 1,900 to 700 K, at no pressure. r²SCAN relaxed the cells to zero pressure, though a cube keeps a shear stress of about 1 GPa, and aged them: it put a vacancy (neutral, and +2) or a proton at each O, or a hydride beside each metal atom, relaxed, undid that and relaxed again, and kept any form that was over 0.04 eV lower with no O–O or metal–metal bond. A wider search can still find lower ones. A sputtered or ALD film isn't made so, and its structure may differ.", "known_errors": "Such a form is almost never the stable one, and many sites have none. Of about 2,100, 99% lay over the mean of the two neighbouring charges in HSE06, and a neutral H atom by 1.7 to 3.2 eV. In eight small radicals in r²SCAN, each element's largest principal values were on average within 3% of those of PySCF with all electrons. In another, whose spin lies in a p orbital of O, r²SCAN's isotropic part there was 50% too large, and HSE06's 4%. At a Zn with spin in its d shell, the core's term that is left out can exceed the isotropic coupling. In six defects' cells in r²SCAN, four k-points moved the largest isotropic coupling by at most 3%, though in three the gap closed, so a larger cell, which wasn't tried, might not hold the electron so. LAK's and HSE06's values are at r²SCAN's structure, and would differ at their own. No second code has repeated a film.", "lab_check": "Against the largest principal values at ten nuclei, of interstitial Zn in ZnSe, H in CaF₂, muonium in MgO and the radicals ZnH, GaO and InO, HSE06's median miss was 5%, with eight within 30%, which passes our bars of 15% and three quarters. r²SCAN's was 5%, and LAK's 6%. But the only Ga and In among them, in GaO and InO, were 46 and 68% too small in HSE06, 30 and 44% in r²SCAN, and 10 and 12% in LAK. We found no measured coupling of a vacancy, or in a film.", "series": "Hyperfine couplings: single H atoms in oxygen vacancies in amorphous In–Ga–Zn oxide (In:Ga:Zn = 2:1:1)", "cell": {"name": "cell 6, site 140", "atoms_with_no_defect": "In36 Ga18 Zn18 O99", "side_Å": 13.0, "film's_density_g/cm³": 6.1}, "charge": "0", "hydrogen_is": "H on metal", "metals_about_the_vacant_site_in_the_perfect_film": "InGaZn", "electrons": "one more than O²⁻, OH⁻, H⁻ and H₂ need", "energy_over_the_mean_of_the_two_neighbouring_charges'_forms_in_HSE06_in_dft,_which_is_positive_if_this_form_is_never_the_stable_one_eV": 1.14, "spin's_spread": {"r²SCAN": 0.029, "LAK": 0.03, "HSE06": 0.027}, "atom_with_the_most_spin_in_its_sphere": {"r²SCAN": "Ga 40", "LAK": "Ga 40", "HSE06": "Ga 40"}, "nuclei,_which_are_any_H_and_the_atoms_with_the_most_spin_or_contact_density": [{"nucleus": "¹H of atom 170", "neighbours_(and_how_many_O_each_metal_has)": "Zn at 1.68 Å (3 O), Zn at 1.77 Å (3 O), In at 2.44 Å (4 O); nearest O at 2.59 and 2.69 Å", "spin_in_s,_p_and_d": {"r²SCAN": "0.023 0.001 0.000", "LAK": "0.022 0.001 0.000", "HSE06": "0.021 0.001 0.000"}, "isotropic_coupling_MHz": {"r²SCAN": 92.1, "LAK": 87.4, "HSE06": 79.2}, "principal_values_MHz": {"r²SCAN": [88.5, 90.0, 97.8], "LAK": [83.8, 85.4, 93.2], "HSE06": [75.3, 76.6, 85.7]}}, {"nucleus": "⁶⁹Ga of atom 40", "neighbours": "O at 1.84, 1.89 and 1.95 Å; nearest metal In at 2.97 Å", "from_the_defect_Å": 1.75, "in_the_perfect_film": "O at 1.80, 1.85, 1.88 and 1.93 Å; nearest metal In at 2.98 Å", "moved_from_there_Å": 0.13, "spin_in_s,_p_and_d": {"r²SCAN": "0.131 0.123 0.000", "LAK": "0.136 0.122 -0.002", "HSE06": "0.136 0.124 0.003"}, "isotropic_coupling_MHz": {"r²SCAN": 2540, "LAK": 2665, "HSE06": 2593}, "principal_values_MHz": {"r²SCAN": [2465, 2467, 2689], "LAK": [2586, 2587, 2823], "HSE06": [2515, 2517, 2746]}}, {"nucleus": "¹⁷O of atom 159", "neighbours_(and_how_many_O_each_metal_has)": "Zn at 1.93 Å (3 O), In at 2.07 Å (4 O), In at 2.14 Å (6 O)", "from_the_defect_Å": 2.59, "in_the_perfect_film": "Zn at 1.84 Å (3 O), In at 2.10 Å (5 O), In at 2.16 Å (6 O)", "moved_from_there_Å": 0.06, "spin_in_s,_p_and_d": {"r²SCAN": "0.002 0.057 0.000", "LAK": "0.003 0.058 0.000", "HSE06": "0.003 0.056 0.000"}, "isotropic_coupling_MHz": {"r²SCAN": -19.0, "HSE06": -18.6}, "principal_values_MHz": {"r²SCAN": [-7.2, -7.9, -42.0], "LAK": [-12.1, -12.7, -45.1], "HSE06": [-6.6, -7.5, -41.8]}}, {"nucleus": "¹⁷O of atom 105", "neighbours_(and_how_many_O_each_metal_has)": "Ga at 1.89 Å (3 O), In at 2.12 Å (5 O), In at 2.24 Å (6 O), In at 2.61 Å (6 O)", "from_the_defect_Å": 3.39, "in_the_perfect_film": "Ga at 1.88 Å (4 O), In at 2.12 Å (5 O), In at 2.24 Å (6 O), In at 2.65 Å (6 O)", "moved_from_there_Å": 0.07, "spin_in_s,_p_and_d": {"r²SCAN": "0.002 0.045 0.000", "LAK": "0.003 0.047 0.000", "HSE06": "0.003 0.044 0.000"}, "isotropic_coupling_MHz": {"r²SCAN": -20.8, "LAK": -22.7, "HSE06": -21.3}, "principal_values_MHz": {"r²SCAN": [-11.3, -11.8, -39.5], "LAK": [-13.3, -13.9, -40.8], "HSE06": [-11.8, -12.3, -39.8]}}, {"nucleus": "¹¹⁵In of atom 9", "neighbours": "O at 2.02, 2.07, 2.08 and 2.27 Å; H at 2.44 Å; nearest metal Zn at 2.97 Å", "from_the_defect_Å": 2.26, "in_the_perfect_film": "O at 2.03, 2.09, 2.10, 2.12 and 2.39 Å; nearest metal Zn at 3.18 Å", "moved_from_there_Å": 0.16, "spin_in_s,_p_and_d": {"r²SCAN": "0.003 0.012 0.009", "LAK": "0.001 0.011 0.009", "HSE06": "0.005 0.013 0.009"}, "isotropic_coupling_MHz": {"r²SCAN": 97, "LAK": 40, "HSE06": 124}, "principal_values_MHz": {"r²SCAN": [75, 77, 137], "LAK": [17, 20, 83], "HSE06": [101, 103, 169]}}, {"nucleus": "¹¹⁵In of atom 27", "neighbours": "O at 2.13, 2.13, 2.21, 2.22, 2.28 and 2.30 Å; nearest metal Zn at 2.87 Å", "from_the_defect_Å": 4.97, "in_the_perfect_film": "O at 2.14, 2.14, 2.21, 2.21, 2.26 and 2.27 Å; nearest metal Zn at 2.86 Å", "moved_from_there_Å": 0.02, "spin_in_s,_p_and_d": {"r²SCAN": "0.003 0.002 0.001", "LAK": "0.003 0.002 0.001", "HSE06": "0.003 0.002 0.001"}, "isotropic_coupling_MHz": {"r²SCAN": 92.1, "LAK": 72.2, "HSE06": 79.4}, "principal_values_MHz": {"r²SCAN": [89.2, 89.6, 97.4], "LAK": [69.2, 69.6, 77.8], "HSE06": [76.6, 77.0, 84.5]}}, {"nucleus": "¹¹⁵In of atom 12", "neighbours": "O at 2.12, 2.13, 2.17, 2.17, 2.19 and 2.61 Å; nearest metal Ga at 3.04 Å", "from_the_defect_Å": 4.5, "in_the_perfect_film": "O at 2.10, 2.14, 2.16, 2.18, 2.18 and 2.65 Å; nearest metal Ga at 3.02 Å", "moved_from_there_Å": 0.03, "spin_in_s,_p_and_d": {"r²SCAN": "0.001 0.000 0.000", "LAK": "0.001 0.000 0.000", "HSE06": "0.001 0.000 0.000"}, "isotropic_coupling_MHz": {"r²SCAN": 35.7, "LAK": 28.2, "HSE06": 33.5}, "principal_values_MHz": {"r²SCAN": [34.9, 35.0, 37.2], "LAK": [27.4, 27.5, 29.7], "HSE06": [32.6, 32.7, 35.1]}}], "ESR_pattern's_standard_deviation_mT": {"whole": {"r²SCAN": 102.7, "LAK": 107.0, "HSE06": 104.9}, "without_the_nucleus_that_adds_most": {"r²SCAN": 15.1, "LAK": 10.3, "HSE06": 16.2}}, "run_times": ["r²SCAN single point with spin, and hyperfine couplings, in VASP (171 atoms): 1,704 s on 16 vCPUs (AMD EPYC).", "LAK single point with spin, and hyperfine couplings, in VASP (171 atoms): 1,357 s on 16 vCPUs (Intel Xeon).", "HSE06 single point with spin, and hyperfine couplings, in VASP (171 atoms): 3,514 s on 32 vCPUs (AMD EPYC)."]}